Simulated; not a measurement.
{"fragment": "CO2", "formula": "CO2", "covered_by": "F*, 12 in the cell, or 11.9 a nm²", "face": "Rh(111)", "about": "Part of a network of reactions for the thermal atomic layer deposition of Rh on itself. The slab was cut from the crystal at rev-vdW-DF2's lattice (a = 3.811 Å), and is 6.6 Å thick, with its lowest 50% of atoms held. In rev-vdW-DF2's tests of this slab with Cl, CO and an adatom, a finer k-mesh than the energies' moved an energy of adsorption by up to 0.01 eV (0.6%), a wider cell (where the site was the same) by 0.04 eV (2.1%), and more held layers by 0.06 eV (3.0%), where the percentages are of those energies' mean size. The clean slab has no moment in rev-vdW-DF2, but r²SCAN+rVV10 has a magnetic state that is 3 meV an atom lower, which isn't used.", "method": "Plane-wave PAW DFT in our DFT code. rev-vdW-DF2 made the structures and vibrations, from starts that learned potentials proposed, and r²SCAN+rVV10, optB88-vdW and RPBE are single points on those structures. optB88-vdW is close kin to rev-vdW-DF2, so their agreement shows little. RPBE has no dispersion, so it binds large fragments too weakly, to the slab and to each other. A star marks what is adsorbed. Energies are electronic, with no zero-point energy unless they say so. PET-MAD ran with D3 dispersion. The slab is Rh64, with its lowest 32 atoms held, in a cell of 1.01 nm² by 25 Å, with a dipole correction. Its k-mesh is 2×2 shifted for structures and 3×3 shifted for energies, which are extrapolated from a Gaussian smearing of 0.2 eV. Each energy had a search for lower electronic states. rev-vdW-DF2's also tested for a magnet, and the other methods have spin only where it found one. In a bond or a structure the slab's atoms are marked (s) and the layer's (l), and z is from the slab's highest atom under the layer alone. Atoms count as bonded within 1.22 times the sum of their covalent radii plus 0.1 Å, and hollows of different stacking aren't told apart. Wavenumbers are with the slab held still, so by the reduced mass the stretch of a bond to one of its atoms is too low, by up to about half where that atom is much the lighter. The layer is held still too, so the stretch of a heavy atom's bond to one of its light atoms can be several times too low. The layer's copies are spectators, and whatever the equation names is added to them. Every structure has that same count, which stay whole on the slab but are arranged anew, and its energy is taken against the layer alone, as its own search arranged it, which needn't be the lowest way. What is added can squeeze the spectators into the rest of a small cell, which can cost more than on a wide face at this coverage. Only a metal atom that is added, bare or in a complex, may bond to spectators, and not if one of its ligands is their like. Any other bond to one counts as another species, and so as another step. Whether such a layer would form, or last at a process's temperature, isn't tested here.", "the_layer_alone_in_rev-vdW-DF2": {"copies_by_their_bonds": {"F to 2 Rh": 6, "F to 1 Rh": 4, "F to 3 Rh": 2}}, "known_errors": ["Against 9 binding energies of H, O and small molecules on Ru, Rh and Ir, derived from measurements, the mean absolute error was 0.33 eV (29% of the mean size) in rev-vdW-DF2, 0.49 (43%) in r²SCAN+rVV10, 0.33 (29%) in optB88-vdW and 0.29 (25%) in RPBE. In rev-vdW-DF2, all of them were too strong. RPBE's error is mostly that of NH₃ and two alkanes, which it binds too weakly or not at all. In rev-vdW-DF2, 7 differences between them of over 0.2 eV (0.61 on average) were 25% off, and 100% had the right sign. So rev-vdW-DF2 missed our pass mark (0.2 eV and 25%, with differences under 50% off and 85% right in sign). Trends between faces are barely tested. No measured case had a halogen, a precursor or a large ligand, or was on Mo or a compound.", "That check is of clean faces. Among spectators only two values were checked, water's binding among O on Ru and CO's barrier to burning among O on Rh (with 0.44 of a layer, against the measured 0.5), and the mean absolute error was 0.18 eV (20% of the mean size) in rev-vdW-DF2, 0.33 (37%) in r²SCAN+rVV10, 0.18 (21%) in optB88-vdW and 0.27 (30%) in RPBE. These are too few for a pass.", "A lower arrangement may exist. A fragment that is no step's reactant has seldom had such a start.", "Of 161 random states and tops on covered faces, a search twice as long from another seed found one lower by over 0.1 eV for 29 (18%), by 1.12 eV at most, and only a higher one for 25. It found one for 1 of the 2 that had none.", "In 14 random cases with no spin in the narrower cells, VASP's r²SCAN+rVV10 gave the saddles' heights over their two ends within 0.008 eV of this program's on average (1.0% of their mean size), and 0.04 eV at worst."], "search": "The learned potential PET-MAD relaxed 56 starts, and then 32 changes to the lowest. Another learned potential relaxed the lowest again. DFT relaxed 5 of the proposed structures.", "reaction": "CO2(g) → CO2*", "its_energy_eV": {"covered": {"rev-vdW-DF2": -0.38, "r²SCAN+rVV10": -0.57, "optB88-vdW": -0.45, "RPBE": 0.37, "range": "0.94 eV, 212% of their mean size (0.19 eV without RPBE)", "signs": "differ, but only by RPBE's"}, "clean": {"rev-vdW-DF2": -0.17, "r²SCAN+rVV10": -0.27, "optB88-vdW": -0.23, "RPBE": 0.11}}, "rise_from_the_clean_face_eV": {"rev-vdW-DF2": -0.2, "r²SCAN+rVV10": -0.3, "optB88-vdW": -0.22, "RPBE": 0.27, "range": "0.57 eV, 230% of their mean size (0.10 eV without RPBE)", "signs": "differ, but only by RPBE's"}, "in_rev-vdW-DF2": {"bonded": "O to 1 Rh", "bonded_on_the_clean_face": "no bond to the slab", "bonds_to_the_slab_Å": {"O1–Rh(s)": [2.18]}, "own_bonds_Å": {"O1–C2": 1.19, "C2–O3": 1.15}, "bader_charge_e": 0.1, "bader_charges_e": {"O1": -1.11, "C2": 2.23, "O3": -1.02}, "work_function_eV": {"the_layer_alone": 8.14, "with_it": 7.77}, "wavenumbers_cm-1": "42 80 153 163 200 574 588 1315 2341", "to_the_nearest_spectators_Å": ["C2–F(l) 2.62", "C2–F(l) 2.62", "O1–F(l) 2.72"], "structure_Å": "O1 0.00 0.00 2.17; C2 0.61 -0.33 3.14; O3 1.11 -0.60 4.14; Rh(s) 0.11 -0.04 -0.01; F(l) 1.40 -2.48 1.87; F(l) 2.87 0.03 1.87; F(l) -2.32 1.30 1.56"}, "notes": ["CO2* is bound differently on the clean face (no bond to the slab), so the two faces' values are of unlike states."], "run_times": ["a search for a fragment's layers with the learned potential PET-MAD (88 atoms): 1,709 s on 16 vCPUs (AMD EPYC).", "anneals by molecular dynamics, and relaxations with a learned potential, and not DFT (76 atoms): 104 s on one shared H100.", "relaxations with a learned potential, and not DFT, 2 runs (76 to 79 atoms): 2 to 3 s each on one shared H100.", "rev-vdW-DF2 relaxation of a slab in our DFT code, 9 runs (76 to 79 atoms): 58 to 357 s each on 16 vCPUs (AMD EPYC, Intel Xeon).", "rev-vdW-DF2 single point on a slab in our DFT code, with a search for lower electronic states, 4 runs (76 to 79 atoms): 35 to 1,778 s each on 16 vCPUs (AMD EPYC, Intel Xeon).", "a search for a fragment's poses with the learned potential PET-MAD (67 atoms): 192 s on 16 vCPUs (AMD EPYC).", "a search for a fragment's poses among spectators with the learned potential PET-MAD (79 atoms): 417 s on 16 vCPUs (AMD EPYC).", "r²SCAN+rVV10 single point on a slab in our DFT code, with a search for lower electronic states, 2 runs (76 to 79 atoms): 178 to 282 s each on 16 vCPUs (AMD EPYC).", "optB88-vdW single point on a slab in our DFT code, with a search for lower electronic states, 2 runs (76 to 79 atoms): 57 to 201 s each on 16 vCPUs (AMD EPYC, Intel Xeon).", "RPBE single point on a slab in our DFT code, with a search for lower electronic states, 2 runs (76 to 79 atoms): 43 to 50 s each on 16 vCPUs (AMD EPYC).", "rev-vdW-DF2 force constants of an adsorbate by finite differences in our DFT code (79 atoms): 515 s on 16 vCPUs (Intel Xeon)."]}